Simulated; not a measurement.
{"formula": "LiPbNpCl6", "space_group": "P-31c", "property": "band gap", "method": {"name": "HSE06, without phonons or spin–orbit coupling", "program": "dft", "known_error": "We have no test on such magnets, and in our tests on four magnetic dioxides of actinides HSE06 missed the measured gap by 0.3 eV on average."}, "notes": ["Whether the gap is direct is judged in the zone of the magnetic cell, which is twice as large as the crystal's primitive cell and folds its bands.", "Spin–orbit coupling, which is left out, splits a partly filled f shell, and may change this gap markedly.", "The remaining notes are on the crystal's structure and ground state.", "A partly filled 5f shell has several states in r²SCAN, and a calculation can end in one that is up to 0.1 eV per atom above the lowest, with another gap and another ranking of the magnetic orders.", "The ground state's moments on neptunium are the spins alone, without the orbital moments that spin–orbit coupling brings. The real moments on neptunium, and their order, may be quite different, or they may vanish.", "r²SCAN puts the filled 5f levels of neptunium too high and the empty ones too low, so the real gap may be much wider than r²SCAN's, as it was by 1.5 to 2 eV in our tests of three dioxides.", "r²SCAN+rVV10 can choose the wrong magnetic order, or give one to a crystal that really has none."], "caution": "The crystal's structure or ground state is in some doubt; see the notes after the results.", "values": {"band_gap_eV": 3.65, "gap_type": "indirect, but nearly direct", "least_direct_gap_eV": 3.67, "band_gap_with_spin_orbit_eV": null}, "structure": {"cell": {"a": 6.79, "c": 12.369}, "sites": [["Li", "2c", "1/3", "2/3", 0.25], ["Pb", "2b", 0, 0, 0], ["Np", "2d", "2/3", "1/3", 0.25], ["Cl", "12i", 0.0199, 0.3634, 0.1299]], "relaxed_in": "r²SCAN+rVV10", "starting_structure": "a calculated one from the Alexandria database"}, "ground_state": {"method": "r²SCAN+rVV10", "program": "dft", "energy_above_hull_meV_per_atom": 80, "band_gap_eV": 1.89, "band_gap_with_spin_orbit_eV": 1.37, "magnetic_order": "antiferromagnetic", "kind_of_order_is_decided_in_this_method": false}, "notes_on_the_results": {"notes": ["HSE06 with spin–orbit coupling isn't set up here for magnets. The change that the coupling makes in r²SCAN+rVV10 would leave a gap of 3.13 eV, but what it does to this partly filled shell there needn't hold in HSE06.", "The remaining notes are on the crystal's structure and ground state.", "The magnetic order is undecided, since the states that were compared may fill their orbitals differently.", "An earlier run with moments ended about 60 meV per atom below the ground state that is given, in a state of the electrons that the final runs didn't find again. So the crystal's energy is probably too high by about that, and the differences between its magnetic orders are in doubt.", "In its magnetic order, a distortion strains the crystal by up to 0.9% and shifts atoms by up to 0.04 Å, which is averaged out in the structure that is given.", "The ground state's band edges weren't searched for again with spin–orbit coupling, so its gap with that may be too wide."]}, "run_times": {"this_property": ["HSE06 single point with band energies, 2 runs (36 atoms, 6 k-points, bands at 7 k-points, spin-polarised): 25 to 44 min each on 32 vCPUs (Intel Xeon).", "PBEsol+U single point, 2 runs (36 atoms, 4 k-points, spin-polarised): 27 s to 8.4 min each on 4 vCPUs (Intel Xeon).", "PBEsol+U search for the lowest filling of the orbitals (36 atoms, 4 k-points, spin-polarised, light settings): 15 min on 4 vCPUs (Intel Xeon).", "Together these used 39 vCPU-hours."]}}